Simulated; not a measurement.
{"reaction": "BH2(SiH3) → BH2 + SiH3", "what": "Loss of SiH3 from (silyl)borane as a radical, in the gas", "ligands": {"SiH3": "silyl"}, "about": "Each species is calculated as one uncharged molecule in vacuum, in its lowest form found, whatever its form in a real solid, liquid or vapour. Molecules are chosen to fill series, and some have never been made.", "series": ["Loss of SiH3 from MH2(SiH3) as a radical, in the gas", "Loss of X from BH2X as a radical, in the gas", "Loss of SiH3 from B(SiH3)Z2 as a radical, in the gas"], "method": {"program": "The DFT code, in Gaussian basis sets, with all electrons and scalar relativity (X2C).", "structures": "Shapes, conformers and spins were searched with the learned potential OrbMol-v2. The lowest few of each spin were then relaxed in PBE0-D3(BJ), which also gave the harmonic vibrations. That used x2c-TZVPPall on C and H, and the energies' basis on other atoms.", "energies": "Single points on those structures, each with a search for lower electronic states, in x2c-TZVPPall (quadruple zeta from K on) with added diffuse functions, and with no counterpoise correction. Open shells are unrestricted, and so is a singlet where that lowers it. Each species has the spin that is lowest in ωB97M-V, which is the main method. ωB97M(2) is a double hybrid.", "CCSD(T)": "On restricted Hartree–Fock orbitals, in x2c-TZVPPall, plus MP2's change on going to x2c-QZVPPall with added diffuse functions. Hf to Hg instead have cc-pwCVTZ-PP and cc-pwCVQZ-PP, with core potentials. The valence is correlated, with any shells just under it, and the rest is frozen. It isn't extrapolated to a complete basis.", "thermal_terms": "An ideal gas at 1 bar, of rigid rotors with PBE0-D3(BJ)'s unscaled harmonic vibrations. The entropy of modes under about 100 cm⁻¹ is damped by Grimme's formula. Only one conformer counts, so entropies and free energies of floppy molecules are rough. All the methods share these terms, and the spin–orbit shift.", "charges_and_bond_orders": "Intrinsic charges and spin populations come from the DFT code's own form of intrinsic atomic orbitals, and bond orders are Wiberg–Mayer indices in similar orbitals.", "spin_orbit_coupling": "Only degenerate radicals' first-order lowering is counted, from their PBE0 orbitals, or for a free atom from the DFT code's built-in PBE atom."}, "check_against_measurements": "This reaction counts as unchecked, as the check had too few cases like it. On 36 measured main-group bond enthalpies (nearly all to H, halogens or alkyls, and none of them to Ga or In), ωB97M-V is off by a mean of 10 kJ/mol (3.1%), and passes the marks that were set beforehand.", "check_of_the_search": "Of 139 random reactions that were searched again, with 2.5 times the effort and other random starts, 0 of 263 species and 2 of 32 saddles came out over 4 kJ/mol lower. The largest fall in a barrier was 41 kJ/mol (13%). The reaction enthalpies moved by a mean of 0.1 kJ/mol (0.04%). That leaves out 1 whose repeat hadn't ended.", "products_less_reactants": {"enthalpy_at_298_K_kJ_per_mol": {"ωB97M-V": 366.3, "PBE0-D3(BJ)": 350.3, "r²SCAN-D4": 335.5, "ωB97M(2)": 360.1, "CCSD(T)": 355.7}, "agreement": "The 5 values agree on its sign. They span 31 kJ/mol, or 8% of ωB97M-V's.", "its_parts_kJ_per_mol": {"ωB97M-V electronic energy": 381.0, "spin–orbit shift": 0.0, "PBE0-D3(BJ) zero-point energy": -20.5, "heating to 298 K": 5.8}, "PBE0-D3(BJ)_entropy_at_298_K_J_per_mol_K": 139, "ωB97M-V_Gibbs_energy_at_1_bar_kJ_per_mol": {"298 K": 325, "500 K": 296, "700 K": 267}, "D3(BJ)_dispersion's_part_of_PBE0's_value_kJ_per_mol": 3.6}, "the_broken_bond_in_PBE0-D3(BJ)": {"ligand": "SiH3", "distances_Å": {"B–Si": 2.008}, "bond_order": 1.03, "relaxed_force_constant_N_per_m": 208, "ligand's_intrinsic_charge_e": 0.12, "ligand's_Bader_charge_e": 0.56, "electronic_energy_to_part_the_unrelaxed_fragments_kJ_per_mol": 371, "their_relaxation_afterwards_kJ_per_mol": {"the rest": -5, "the ligand": -2}}, "ceilings_on_the_rate": {"method": "A rough ceiling, as no path was searched: the equilibrium constant, times the rate at which the two products would rejoin if every collision of hard spheres 5 Å across did so, and at most kT/h. A barrier to rejoining, a change of spin or the need to line up makes the real rate lower, perhaps by powers of ten. It's the forward rate alone, in the high-pressure limit, so a small molecule at a reactor's pressure can be far slower, and a surface far faster. The rates aren't checked against measurements, and an error of 10 kJ/mol changes one 8-fold at 300 °C. The methods share their entropies, whose error can be tenfold too, and isn't in the spread.", "200 °C": {"log10_of_the_rate_per_s": {"ωB97M-V": -23.0, "PBE0-D3(BJ)": -21.2, "r²SCAN-D4": -19.6, "ωB97M(2)": -22.3, "CCSD(T)": -21.8}, "spread_across_methods_in_powers_of_ten": 3.4, "in_ωB97M-V": {"set_by": "the products' parting", "ΔH_kJ_per_mol": 366, "log10_of_the_prefactor_of_exp(−ΔH/RT)_per_s": 17.5}}, "300 °C": {"log10_of_the_rate_per_s": {"ωB97M-V": -15.9, "PBE0-D3(BJ)": -14.5, "r²SCAN-D4": -13.1, "ωB97M(2)": -15.4, "CCSD(T)": -15.0}, "spread_across_methods_in_powers_of_ten": 2.8, "in_ωB97M-V": {"set_by": "the products' parting", "ΔH_kJ_per_mol": 366, "log10_of_the_prefactor_of_exp(−ΔH/RT)_per_s": 17.4}}, "400 °C": {"log10_of_the_rate_per_s": {"ωB97M-V": -11.0, "PBE0-D3(BJ)": -9.8, "r²SCAN-D4": -8.6, "ωB97M(2)": -10.5, "CCSD(T)": -10.2}, "spread_across_methods_in_powers_of_ten": 2.4, "in_ωB97M-V": {"set_by": "the products' parting", "ΔH_kJ_per_mol": 365, "log10_of_the_prefactor_of_exp(−ΔH/RT)_per_s": 17.3}}}, "species": [{"species": "BH2(SiH3)", "name": "(silyl)borane", "formula": "H5BSi", "spin": "singlet", "starts_relaxed": {"by the learned potential": 24, "by DFT, until clearly higher": 4}, "in_PBE0-D3(BJ)": {"bonds_to_the_centre": [{"ligand": "H", "count": 2, "distances_Å": {"B–H": 1.195}, "bond_order": 0.99, "relaxed_force_constant_N_per_m": 373, "ligand's_intrinsic_charge_e": 0.05}, {"ligand": "SiH3", "count": 1, "distances_Å": {"B–Si": 2.008}, "bond_order": 1.03, "relaxed_force_constant_N_per_m": 208, "ligand's_intrinsic_charge_e": 0.12}], "angles_degrees": {"H–B–H": [118], "H–B–Si": [121]}, "centre's_charge_e": {"intrinsic": -0.21, "Bader": 0.67}, "dipole_moment_D": 0.36, "highest_filled_level_eV": -8.46, "orbital_gap_eV": 5.98, "zero_point_energy_kJ_per_mol": 113.7, "entropy_at_298_K_J_per_mol_K": 272, "strongest_harmonic_infrared_bands_[cm⁻¹,km/mol]": [[877, 121], [918, 68], [2212, 173], [2586, 78], [2672, 84]], "atoms_Å": "B 0.000 0.000 0.000; H -0.595 1.029 -0.126; H 0.751 -0.095 0.924; Si -0.327 -1.547 -1.237; H 0.830 -2.473 -1.358; H -1.453 -2.310 -0.616; H -0.758 -1.142 -2.602"}}, {"species": "BH2", "name": "boron dihydride", "formula": "H2B", "spin": "doublet", "⟨S²⟩_in_ωB97M-V": 0.751, "starts_relaxed": {"by the learned potential": 8, "by DFT, until clearly higher": 3}, "in_PBE0-D3(BJ)": {"bonds_to_the_centre": [{"ligand": "H", "count": 2, "distances_Å": {"B–H": 1.191}, "bond_order": 1.0, "relaxed_force_constant_N_per_m": 385, "ligand's_intrinsic_charge_e": 0.03}], "angles_degrees": {"H–B–H": [129]}, "centre's_charge_e": {"intrinsic": -0.07, "Bader": 1.27}, "centre's_intrinsic_spin_population": 1.02, "dipole_moment_D": 0.5, "highest_filled_level_eV": -6.16, "orbital_gap_eV": 3.82, "zero_point_energy_kJ_per_mol": 37.8, "entropy_at_298_K_J_per_mol_K": 194, "strongest_harmonic_infrared_bands_[cm⁻¹,km/mol]": [[978, 8], [2583, 14], [2755, 93]], "atoms_Å": "B 0.000 0.000 0.000; H -1.164 -0.142 0.206; H 0.718 -0.601 -0.736"}}, {"species": "SiH3", "name": "silyl radical", "formula": "H3Si", "smiles": "[SiH3]", "spin": "doublet", "⟨S²⟩_in_ωB97M-V": 0.751}], "run_times": ["search over shapes, conformers and spins, with the learned potential OrbMol-v2, 3 runs (3 to 7 atoms): 11 to 21 s each on 4 vCPUs (AMD EPYC).", "PBE0-D3(BJ) relaxations and vibrations, in the DFT code, 3 runs (3 to 7 atoms): 9 to 50 s each on 4 vCPUs (AMD EPYC).", "single points in four functionals, with PBE0's charges and bond orders, in the DFT code, 3 runs (3 to 7 atoms): 11 to 20 s each on 4 vCPUs (AMD EPYC).", "CCSD(T) in a triple-zeta basis, and MP2 in a quadruple-zeta one, in the DFT code, 3 runs (3 to 7 atoms): 4 to 9 s each on 4 vCPUs (AMD EPYC).", "PBE0-D3(BJ) single points of the two unrelaxed fragments, in the DFT code (3 atoms): 4 s on 4 vCPUs (AMD EPYC)."]}